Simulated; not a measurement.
{"formula": "Cs2AgInCl6", "space_group": "Fm-3m", "property": "lattice thermal conductivity", "of": {"temperature_K": 300}, "method": {"name": "the phonons' Boltzmann equation with three-phonon, four-phonon and isotope scattering, and wave-like tunnelling between branches, on forces from r²SCAN+rVV10", "program": "The DFT code, phono3py 4.13 and FourPhonon 1.3, with our own scripts for the force constants", "known_error": "In our tests near 300 K, some in PBEsol, crystals that were too anharmonic for this method or had imaginary modes came out at 0.3 to 4 times the measured value."}, "notes": ["Wavevectors q are in the reciprocal axes of the conventional cell.", "The remaining notes are on the crystal's structure and ground state.", "r²SCAN+rVV10 puts Cu's and Ag's filled d levels too high, so such a compound's gap is typically 1 to 2 eV too narrow, and can close."], "caution": "Some of these results are doubtful; see the notes after them.", "values": {"conductivity_W_per_m_K": null}, "structure": {"cell": {"a": 10.423}, "sites": [["Cs", "8c", 0.25, 0.25, 0.25], ["Ag", "4a", 0, 0, 0], ["In", "4b", 0.5, 0.5, 0.5], ["Cl", "24e", 0.2576, 0, 0]], "relaxed_in": "r²SCAN+rVV10", "starting_structure": "a measured one from the Crystallography Open Database"}, "ground_state": {"method": "r²SCAN+rVV10", "program": "dft", "energy_above_hull_meV_per_atom": 0, "magnetic_order": "none"}, "notes_on_the_results": {"notes": ["The conductivity isn't settled, since at 300 K the calculated widths of its phonons are on average 9.7% of their frequencies, and we trust this perturbation theory only up to 8%. The fitted force constants give no imaginary phonon.", "The solution itself came to 0.67 W/(m K), as a mean over directions. That and the figures below may be far off, and count as no values. In our tests, crystals that were too anharmonic mostly came out at 0.4 to 0.9 times their measured conductivities, but CuI at 4 times. The force constants were fitted to the forces in 52 randomly displaced supercells, with Born charges found by perturbation theory with r²SCAN.", "The heat capacity is 1.41 MJ/(m³ K). In displacements as large as classical thermal motion's, the cubic forces are 28% of the harmonic ones. The strongest bonds set that figure, which says little of a loosely held atom. Over all the modes, most of which carry little heat, the phonons' widths are on average 9.7% of their frequencies. Four-phonon collisions make 25% of the scattering of those that carry the heat.", "Half of the heat is carried by phonons below 39 cm⁻¹, and nine tenths below 227, in a spectrum that reaches 300 and whose widest gap runs from 153 to 175. Half is carried by free paths of over 2.9 nm, in modes that hold 2.9% of the heat capacity. Half is carried by phonons that are faster than 1.7 km/s, and half by those that live longer than 2.3 ps. These medians follow whichever modes still carry the heat, so more scattering can raise them.", "By frequency, in steps of 50 cm⁻¹ from zero, the shares of the heat are 56, 24, 2, 3, 10 and 6%. By branch, counted from the lowest at each wavevector, the first 6 carry 17, 16, 22, 1, 1 and 0%, and the other 24 together 43%.", "These are the 8 modes with the largest shares of the heat on this mesh of 729 wavevectors, each with its number of equivalent wavevectors, its frequency, speed and lifetime, and their joint share: branch 3 at q = (1/9, 1/9, 1/9), ×8, 21 cm⁻¹, 3.4 km/s, 12 ps, 8.4%; branch 3 at q = (1/3, 1/9, 1/9), ×24, 38 cm⁻¹, 2.5 km/s, 5.2 ps, 4.2%; branch 3 at q = (2/9, 2/9, 0), ×12, 34 cm⁻¹, 2.9 km/s, 6.6 ps, 3.8%; branch 3 at q = (2/9, 0, 0), ×6, 25 cm⁻¹, 3.1 km/s, 7.6 ps, 3.2%; branch 1 at q = (1/9, 1/9, 1/9), ×8, 12 cm⁻¹, 1.8 km/s, 11 ps, 2.3%; branch 2 at q = (1/9, 1/9, 1/9), ×8, 12 cm⁻¹, 1.8 km/s, 11 ps, 2.3%; branch 2 at q = (1/3, 1/9, 1/9), ×24, 21 cm⁻¹, 1.7 km/s, 6.0 ps, 2.1%; branch 1 at q = (1/3, 1/9, 1/9), ×24, 21 cm⁻¹, 1.6 km/s, 6.3 ps, 2.1%. The modes nearest Γ also stand for the longer waves that the mesh misses, so their shares, and those of the lowest frequencies, depend on the mesh. The four-phonon rates are sampled at random, so the lifetime and share of a mode that is scattered mostly that way can be far off.", "It would be 30% higher without four-phonon scattering, 1% higher with one isotope of each element, and the same by relaxation times. Tunnelling between modes gives 28% of it, or 0.19 W/(m K), which is left out of the shares of the heat above. Our own correction for the longest sound waves, which phono3py's mesh samples poorly, gives 7% of the conductivity. In grains of 100 nm, whose walls scatter every phonon, it is 0.63 W/(m K), or 94% as much. That includes 0.19 W/(m K) of tunnelling, which was calculated again with the walls' scattering added to the modes' widths. Of the heat in those grains, tunnelling aside, half is carried below 44 cm⁻¹ and nine tenths below 231, and the lowest three branches carry 51%. Tunnelling isn't calculated again for the mean values without four-phonon scattering and with one isotope of each element, but is held at 0.19 W/(m K).", "By the fitted force constants, the lowest optical mode at Γ is 45 cm⁻¹, with 100% of its kinetic energy on Cl; and the lowest mode of the waves that double the cell, at L, is 39 cm⁻¹, moving the atoms mostly across the wavevector, with 65% of its kinetic energy on Cs, 24% on Cl and 11% on In. Under 40 cm⁻¹ the fit can be off by tens of cm⁻¹, and can hide a weak instability. A mode can be low because its atoms are heavy, so these shares needn't show which atom is held most loosely.", "At 300 K its phonons are strongly damped. Heat then also shifts their frequencies, which is left out, and can change the value by a third or more.", "A separate calculation of its harmonic spectrum, by frozen waves, found no imaginary mode at its own wavevectors."]}, "run_times": {"this_property": ["Drawing of randomly displaced supercells: 1 s on 4 vCPUs (AMD EPYC).", "r²SCAN+rVV10 single point, 56 runs: from 8 s (30 atoms, 9 k-points) to 25 s (50 atoms, 12 k-points) on 16 vCPUs, summing to 13 min.", "r²SCAN DFPT permittivity and Born charges with their ground state (10 atoms, 4×4×4 k-mesh, further k-points of its own for the field's response): 37 s on 4 vCPUs (Intel Xeon).", "phono3py and FourPhonon, phonon Boltzmann transport with three-phonon scattering and randomly sampled four-phonon processes, after a fit of force constants to given forces (10 atoms, 729 three-phonon q-points): 65 s on 16 vCPUs (AMD EPYC).", "Together these used 3.8 vCPU-hours."]}}